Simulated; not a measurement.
{"formula": "ScCu2Al2", "space_group": "I4/mmm", "property": "orbital make-up of the electronic states", "method": {"name": "r²SCAN, with Löwdin's projections of the states", "program": "our DFT code", "known_error": "In our tests on 61 crystals, our DFT code and VASP agreed within 0.05 eV on a centre and 1 point on a share nine times in ten, but another choice of orbitals often changes a share by 10 to 60% of itself, and typically moves a centre by 0.1 eV, or by 0.3 for an early metal's d and 0.7 for a metal's p."}, "notes": ["Our DFT code projects the states on free atoms' orbitals, made orthogonal by Löwdin's method, and our own script averages over energy, so counts and shares are approximate.", "A shell's centre is the mean energy of the middle 80% of its filled states, over all its element's atoms, and its marks are the means around their 10% and 90% points. Its count includes its share of the bonds, so a formally empty shell has one too.", "Energies are from the Fermi level, and states are counted down to −12 eV, or −17 for Sc 3d and Al 3p. A shell may have gaps between its marks, so its centre is a mean and needn't be a level. Weight in a distant band can pull a mark far out, and the centre too.", "Densities of states are of both spins, and are converged to about 5%, except beside narrow peaks and in dips. Those at the Fermi level are averaged over about 0.1 eV, so beside a steep edge they take in its tail.", "The rest of the states lies in shells that aren't named, such as most elements' outer s, or in no orbital, as between the atoms. Most metals' empty p shells aren't projected on, so their neighbours' counts and shares take in part of that weight.", "The d shell of Sc is wide enough to take in part of the neighbours' states, so its weight in the filled states and at the Fermi level can be too high."], "structure": {"cell": {"a": 3.927, "c": 10.318}, "sites": [["Sc", "2a", 0, 0, 0], ["Cu", "4e", 0, 0, 0.3888], ["Al", "4d", 0, 0.5, 0.25]], "relaxed_in": "r²SCAN", "starting_structure": "a calculated one from the Alexandria database"}, "values": {"filled_shells": {"Sc 3d": {"electrons_per_atom": 1.8, "centre_eV": -1.68, "lower_mark_eV": -4.8, "upper_mark_eV": -0.2}, "Cu 3d": {"electrons_per_atom": 9.7, "centre_eV": -3.65, "lower_mark_eV": -4.4, "upper_mark_eV": -2.7}, "Al 3p": {"electrons_per_atom": 2.6, "centre_eV": -3.38, "lower_mark_eV": -7.3, "upper_mark_eV": -0.5}}, "states_at_the_fermi_level_per_eV_per_atom": 0.47, "mean_states_per_eV_per_atom_in_ranges_from_the_fermi_level": {"−1.5 to 0 eV": 0.51, "−0.3 to 0 eV": 0.51, "0 to 0.3 eV": 0.46, "0 to 1.5 eV": 0.39}, "shares_at_the_fermi_level_percent": {"Sc 3d": 41, "Al 3p": 32, "Cu 3d": 9, "the rest": 17}, "states_at_the_fermi_level_per_eV_per_atom_of_its_element": {"Sc 3d": 0.98, "Cu 3d": 0.11, "Al 3p": 0.38}}, "ground_state": {"method": "r²SCAN", "program": "our DFT code", "energy_above_hull_meV_per_atom": 91, "magnetic_order": "none"}, "notes_on_the_results": {"notes": ["Within 1.5 eV of the Fermi level the density of states, per eV and atom and averaged over about 0.1 eV, is highest (0.58) at −0.50 eV. Within 1.5 eV of the Fermi level it is lowest (0.23) at +1.10 eV."]}, "run_times": {"this_property": ["Our DFT code, r²SCAN single point with density of states (5 atoms, 10×10×10 k-mesh, 18×18×18 k-mesh for the density of states): 37 s on 4 vCPUs (AMD EPYC)."]}}